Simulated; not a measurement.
{"formula": "CoRh2Ge4", "space_group": "C2/m", "property": "magnetic ground state among collinear orders", "method": {"name": "r²SCAN", "program": "dft", "known_error": "On metals of V to Ni other than oxides and halides in our tests, it told rightly whether a magnet has a net moment or is an antiferromagnet in 82 of 96, made strong magnets' net moments 14% too large on average, and gave moments to 13 of 22 that have no magnetic order. Its competing phases and elements may have used any of our builds. Put on one zero, their energies agreed within 0.13 meV per atom in nine of ten, but about one magnetic run in fifty ended in another state."}, "notes": ["The moments are spins alone, and a site's is that within a sphere whose radius is about 0.4 of its atom's shortest bond.", "r²SCAN puts the magnetic metals Cr, Fe and Co too low in energy beside many of their compounds, so one that has been made can seem unstable, most of all where that element is among its competing phases.", "Plain r²SCAN's moments in the antiferromagnetic metals that we tested were about right where the measured ones are large, but 1 to 2 μB too high where those are about 2 μB or less. Plain r²SCAN also gives moments, small or large, to many metals that have no magnetic order."], "caution": "Some of these results are doubtful; see the notes after them.", "values": {"magnetic_order": "antiferromagnetic", "kind_of_order_is_decided_in_this_method": false, "net_moment_μB_per_formula_unit": 0.0, "site_moments_μB": {"Co": [0.18, -0.18]}}, "structure": {"cell": {"a": 11.916, "b": 3.337, "c": 6.274, "beta": 115.74}, "sites": [["Co", "2a", 0, 0, 0], ["Rh", "4i", 0.2566, 0, 0.3084], ["Ge", "4i", 0.1499, 0, 0.8532], ["Ge", "4i", 0.4095, 0, 0.7135]], "relaxed_in": "r²SCAN", "starting_structure": "a calculated one from the Alexandria database"}, "ground_state": {"method": "r²SCAN", "program": "dft", "energy_above_hull_meV_per_atom": 65}, "notes_on_the_results": {"notes": ["The magnetic order is undecided, since the lowest states are too close to rank with confidence. The values are for one of them. Spins are opposed in all of the Co–Co pairs at 3.34 Å. The spins form alternating (110) layers, 3.2 Å apart. DFT often gives a metal weak moments that the real one lacks, so this one's may not be real.", "This is the lowest state found from seven collinear starts. With the full k-points, and relaxed only where that promised a gain, this state lies 0.3 meV per Co below the state without moments. Relaxing this order promised next to no gain, so its structure is the one to which the parallel start relaxed."]}}